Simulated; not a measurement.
{"formula": "WMnIr2", "space_group": "P4/mmm", "property": "magnetic ground state among collinear orders", "method": {"name": "r²SCAN", "program": "dft", "known_error": "On metals of V to Ni other than oxides and halides in our tests, it told rightly whether a magnet has a net moment or is an antiferromagnet in 82 of 96, made strong magnets' net moments 14% too large on average, and gave moments to 13 of 22 that have no magnetic order. Its competing phases and elements may have used any of our builds. Put on one zero, their energies agreed within 0.13 meV per atom in nine of ten, but about one magnetic run in fifty ended in another state."}, "notes": ["The moments are spins alone, and a site's is that within a sphere whose radius is about 0.4 of its atom's shortest bond.", "The values with spin–orbit coupling rest on a further run, with no atom moved and the spins started along c. All the others leave it out.", "Moments that are too large can reverse the polarisation's sign, as they do in iron.", "In our tests r²SCAN made most magnetic metals' net moments too large, a few by over half. A weak moment can be several times too large, and even a large one may not be real."], "caution": "Some of these results are doubtful; see the notes after them.", "values": {"magnetic_order": "ferrimagnetic", "kind_of_order_is_decided_in_this_method": true, "net_moment_μB_per_formula_unit": 1.57, "magnetisation_T": 0.33, "site_moments_μB": {"W": -0.6, "Mn": 2.73, "Ir": -0.17}, "spin_polarisation_at_fermi_level_percent": -6, "with_spin_orbit": {"sizes_of_spin_moments_μB": {"W": 0.57, "Mn": 2.73, "Ir": 0.17}, "net_spin_moment_μB_per_formula_unit": 1.62}, "without_it_on_the_same_k_points": {"sizes_of_spin_moments_μB": {"W": 0.6, "Mn": 2.72, "Ir": 0.17}, "net_spin_moment_μB_per_formula_unit": 1.56}, "list_of_orders": [{"order": "parallel spins on Mn with W opposed", "energy_meV_per_magnetic_atom": 0}, {"order": "spins opposed in none of the Mn–Mn pairs at 3.78 Å and 1/4 at 3.86 Å", "energy_meV_per_magnetic_atom": 54}, {"order": "spins opposed in none of the Mn–Mn pairs at 3.78 Å and all at 3.86 Å", "energy_meV_per_magnetic_atom": 76}, {"order": "spins opposed in none of the Mn–Mn pairs at 3.78 Å and half at 3.86 Å", "energy_meV_per_magnetic_atom": 112}, {"order": "spins opposed in all of the Mn–Mn pairs at 3.78 Å and none at 3.86 Å", "energy_meV_per_magnetic_atom": 133}]}, "structure": {"cell": {"a": 3.857, "c": 3.782}, "sites": [["W", "1a", 0, 0, 0], ["Mn", "1c", 0.5, 0.5, 0], ["Ir", "2e", 0, 0.5, 0.5]], "relaxed_in": "r²SCAN", "starting_structure": "a calculated one from the Alexandria database"}, "ground_state": {"method": "r²SCAN", "program": "dft", "energy_above_hull_meV_per_atom": 122}, "notes_on_the_results": {"notes": ["By their coarse meshes of k-points, the list's energies can be several meV off.", "The polarisation is averaged over about 0.1 eV, and is negative since it favours the minority spin.", "This is the lowest state found from nine collinear starts. The list's distances and energies, per Mn, are from rougher runs with fewer k-points, on the structure relaxed from parallel spins. With the two compared states relaxed and with the full k-points, the best other state of short period whose large spins aren't parallel (spins opposed in none of the pairs at 3.78 Å and all at 3.86 Å) lies 69 meV per Mn higher. An order that turns over less often, as with two layers up and two down, or unevenly, as with one spin in four, lies closer to parallel spins, at +49 meV per Mn with the full k-points, but isn't counted as the best other state. The list leaves out further states, from +178 up."]}}